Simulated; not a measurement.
{"subject": "Segregation of Si in place of Al to the Σ5 (310)[001] symmetric tilt boundary of RhAl (CsCl type)", "series": ["Guests in place of Al at the Σ5 (310)[001] symmetric tilt boundary of RhAl (CsCl type), in which the guest changes", "Si in place of Al at the grain boundaries of RhAl (CsCl type), in which the boundary changes"], "method": "Plane-wave PAW r²SCAN, at a cutoff of 450 eV, with no spin–orbit coupling, zero-point energy or entropy. The periodic cell has 156 sites and one guest for every 0.84 nm² of the boundary, 8.9 Å from its images. Its size is fixed, and its second boundary, whose atoms are held, is 12.7 Å away. The learned potential PET-MAD proposed forms at the boundary from 33 starts. r²SCAN relaxed 4 of those forms, mostly the likeliest to be lowest. The perfect crystal, in a cell of 128 sites, was searched likewise. Throughout, the perfect crystal included, the guest replaces one Al atom. It may prefer another sort of site, which isn't compared here. A guest beside a vacancy wasn't tried, and a large one may lie lower there. Relaxations ran to 0.015 eV/Å, looser than the program's default, on 5 k-points with a Gaussian smearing of 0.25 eV. Each energy is a single point on 27 k-points, at a smearing of 0.15 eV, with a search for lower electronic states, extrapolated to no smearing. In those the program solves a few k-points and interpolates to the rest, which isn't its default, and the search's trials take a coarser mesh. The other cells' meshes are about as dense. The other methods are such single points on r²SCAN's lowest structures, scaled to their own volume of RhAl: PBEsol (360 eV, lengths × 0.9977) and RPBE (360 eV, lengths × 1.0142). Neighbours are an element's atoms up to 1.25 times as far as its nearest. A Bader charge is left out where the program warned that the basins are ill-defined. A segregation energy is a form's energy less that of the guest's lowest form in the perfect crystal, so a negative one means that the boundary binds it. Whether the guest would dissolve or precipitate isn't tested.", "known_errors": "In our tests on 6 cases in conducting compounds, twice the area moved the lowest segregation energy by 0.03 eV on average (3% of the mean size, and at most 0.05 eV), and the change in the work of separation by 0.02 eV on average (2% of the mean size, and at most 0.03 eV). Harder searches on other potentials found a form over 0.05 eV lower, in the bulk or at the boundary, in 1 of 20 random cases, and on the faces in 1 of 20. The wider cells were of NiAl, RuAl and TiN, the searches were in those, ZrN and TaN, and neither had a silicide or an antisite.", "lab_check": "Too few measurements could be compared to pass or fail our segregation energies in conducting compounds. Against the only one, a loosely measured free energy in NiAl, r²SCAN bound the guest too strongly, by 438% of the measured size.", "clean_boundary": {"method": "r²SCAN", "crystal": "CsCl type", "sigma": 5, "disorientation_deg": 36.87, "energy_J_m2": 1.503, "excess_volume_A": 0.47, "work_of_separation_J_m2": 3.5, "roomiest_hole_radius_A": 2.24, "roomiest_hole_radius_in_the_bulk_A": 1.67, "repeat_in_coincidence_cells": 1, "found_by": "A search of 1,000 trials on interatomic potentials, ranked by the learned PET-MAD, varied the grains' slide, the boundary's number of atoms and its repeat, at the crystal's composition. r²SCAN relaxed the lowest candidates, and this is the lowest of those that ended soundly, or the simplest that ties with it."}, "in_the_perfect_crystal": [{"form": "in place of Al", "r²SCAN": {"site_without_the_guest": {"neighbours": "8 Rh at a mean 2.58 Å and 6 Al at a mean 2.98 Å", "Voronoi_volume_A3": 13.2}, "guest_to_neighbours_A": {"Rh": [2.53, 2.53, 2.53, 2.53, 2.53, 2.53, 2.53, 2.53], "Al": [3.0, 3.0, 3.0, 3.0, 3.0, 3.0]}, "guest_Voronoi_volume_A3": 12.7, "largest_move_of_the_host_A": 0.05, "guest_Bader_charge_e": 0.71}}], "at_the_boundary": [{"form": "in place of Al, 1.3 Å from the plane", "such_places_per_nm2": 7.13, "r²SCAN": {"site_without_the_guest": {"neighbours": "6 Rh at a mean 2.55 Å and 6 Al at a mean 2.90 Å", "Voronoi_volume_A3": 14.2}, "guest_to_neighbours_A": {"Rh": [2.42, 2.42, 2.47, 2.47, 2.55, 2.55], "Al": [2.59, 2.84, 2.88, 3.01, 3.01]}, "guest_Voronoi_volume_A3": 13.5, "largest_move_of_the_host_A": 0.1, "segregation_energy_eV": -0.56}}, {"form": "in place of Al, 3.1 Å from the plane (the tightest site)", "such_places_per_nm2": 7.13, "r²SCAN": {"site_without_the_guest": {"neighbours": "8 Rh at a mean 2.57 Å and 6 Al at a mean 3.02 Å", "Voronoi_volume_A3": 13.2}, "guest_to_neighbours_A": {"Rh": [2.39, 2.39, 2.53, 2.53, 2.57, 2.57, 2.58, 2.58], "Al": [2.98, 3.0, 3.01, 3.01, 3.05, 3.24]}, "guest_Voronoi_volume_A3": 12.6, "largest_move_of_the_host_A": 0.08, "guest_Bader_charge_e": 0.85, "segregation_energy_eV": -0.55}}, {"form": "in place of Al, 1.9 Å from the plane", "such_places_per_nm2": 7.13, "r²SCAN": {"site_without_the_guest": {"neighbours": "8 Rh at a mean 2.64 Å and 5 Al at a mean 3.01 Å", "Voronoi_volume_A3": 14.4}, "guest_to_neighbours_A": {"Rh": [2.42, 2.42, 2.59, 2.59, 2.61, 2.61, 2.71, 2.71], "Al": [2.92, 3.01, 3.01, 3.04, 3.21]}, "guest_Voronoi_volume_A3": 13.7, "largest_move_of_the_host_A": 0.1, "segregation_energy_eV": -0.41}}, {"form": "in place of Al, on the plane (the roomiest site)", "such_places_per_nm2": 3.56, "r²SCAN": {"site_without_the_guest": {"neighbours": "8 Rh at a mean 2.71 Å and 6 Al at a mean 3.10 Å", "Voronoi_volume_A3": 15.7}, "guest_to_neighbours_A": {"Rh": [2.59, 2.59, 2.59, 2.59, 2.71, 2.72, 2.72, 2.72], "Al": [2.99, 3.0, 3.2, 3.2, 3.26, 3.27]}, "guest_Voronoi_volume_A3": 15.2, "largest_move_of_the_host_A": 0.06, "segregation_energy_eV": -0.18}}], "lowest_form": {"segregation_energy_eV": {"r²SCAN": -0.56, "PBEsol": -0.49, "RPBE": -0.51}, "agreement": "The methods agree on the sign. In r²SCAN, PBEsol and RPBE the boundary binds the guest. They span 0.07 eV, or 13% of the largest."}, "cohesion": {"method": "The cell is parted at a weak cut, though not the weakest, by 13 Å of vacuum, with a dipole correction, and relaxed. The change in the work of separation is the guest's energy on the faces less that in its lowest form at the boundary (Rice and Wang's measure), so a positive one strengthens it and a negative one embrittles it. This is ideal brittle parting, with no plasticity, and it matters only as far as the guest gathers there. r²SCAN relaxed 5 of the potential's forms on the faces.", "lab_check": "Too few measurements could be compared to pass or fail our changes to cohesion in conducting compounds. r²SCAN had the right sign for 0 of 2 guests that mechanical tests find to strengthen NiAl's boundaries, or for 2 of 2 with the guest left where the cut finds it. No other compound was checked.", "with_the_guest_in_its_lowest_form_on_or_just_under_either_face": {"form": "in place of Al, 0.1 Å beneath the outermost plane of a face that ends in Al", "r²SCAN": {"site_without_the_guest": {"neighbours": "4 Rh at a mean 2.49 Å and 3 Al at a mean 2.90 Å"}, "guest_to_neighbours_A": {"Rh": [2.38, 2.38, 2.38, 2.38], "Al": [2.64, 3.0, 3.0]}, "largest_move_of_the_host_A": 0.05, "guest_Bader_charge_e": 0.48, "change_in_work_function_eV": 0.08, "segregation_energy_eV": -1.0}, "change_in_work_of_separation_eV_per_guest": {"r²SCAN": -0.44, "PBEsol": -0.37, "RPBE": -0.41}, "at_this_coverage": {"r²SCAN": {"J_m2": -0.08, "percent_of_the_clean_work": -2.4}}, "agreement": "The methods agree on the sign. In r²SCAN, PBEsol and RPBE it lowers the work of this parting, which may not be the easiest. They span 0.07 eV, or 16% of the largest."}, "with_the_guest_left_where_that_cut_finds_it": "the same form"}, "structure": {"about": "The lowest form at the boundary, relaxed in r²SCAN, in Å, from the guest outwards. The boundary is normal to z.", "cell": [[8.936, 0.0, 0.0], [0.0, 9.419, 0.0], [0.0, 0.0, 25.427]], "atoms": "Si 0.00 0.00 0.00; Rh -1.47 0.92 -1.69; Rh 1.47 0.92 -1.69; Rh -1.45 -1.87 -0.70; Rh 1.45 -1.87 -0.70; Rh -1.47 1.61 1.31; Rh 1.47 1.61 1.31; Al 0.00 -0.13 2.58; Al 0.00 -1.03 -2.65; Al 0.00 2.82 -0.59; Al 3.01 -0.04 0.04; Al -3.01 -0.04 0.04; Al 0.00 -2.94 1.38; Al -2.98 -0.09 2.64; Al 2.98 -0.09 2.64; Al 0.00 1.83 -3.61; Al -2.98 -1.03 -2.62; Al 2.98 -1.03 -2.62; Al -2.98 2.80 -0.58; Al 2.98 2.80 -0.58; Al 0.00 -3.82 -1.71; Rh -1.49 -1.98 3.42; Rh 1.49 -1.98 3.42; Al 0.00 2.74 3.28; Al -2.98 -2.92 1.35; Al 2.98 -2.92 1.35; Rh -1.48 0.87 4.38; Rh 1.48 0.87 4.38; Rh -1.49 -0.08 -4.51; Rh 1.49 -0.08 -4.51; Rh -1.49 3.68 -2.68; Rh 1.49 3.68 -2.68; Rh -1.49 -2.91 -3.60; Rh 1.49 -2.91 -3.60; Rh -4.47 0.93 -1.73; Rh -1.49 -4.69 0.04; Rh 1.49 -4.69 0.04; Rh 4.47 -1.93 -0.73; Rh -4.47 1.66 1.36; Al -2.98 1.83 -3.61; Al 2.98 1.83 -3.61; Al -2.98 -3.82 -1.71; Al 2.98 -3.82 -1.71; Al -2.97 2.75 3.29; Al 2.98 2.75 3.29; Al 0.00 -1.07 5.30; Rh -1.49 4.65 2.63; Rh 1.49 4.65 2.63; Al 0.00 -1.97 -5.50; Al 0.00 -3.89 4.39; Rh -4.46 -1.98 3.43; Al -2.97 -1.07 5.31; Al 2.98 -1.07 5.31; Rh -1.49 2.72 -5.51; Rh 1.49 2.72 -5.51; Rh -4.47 0.88 4.40; Rh -4.47 -0.09 -4.52; Rh -4.47 3.68 -2.68; Rh -4.47 -2.91 -3.61; Al 0.00 4.61 -4.53; Al 0.00 0.81 -6.42; Rh 4.47 -4.71 0.04; Al 0.00 1.78 6.28; Al -2.98 -1.97 -5.50; Al 2.98 -1.97 -5.50; Al -2.98 -3.89 4.40; Al 2.98 -3.89 4.40; Rh -1.49 3.63 5.36; Rh 1.49 3.63 5.36; Rh -4.46 4.66 2.64; Rh -1.49 -2.95 6.29; Rh 1.49 -2.95 6.29; Al -2.98 4.61 -4.53; Al 2.98 4.61 -4.53; Al -2.98 0.81 -6.42; Al 2.98 0.81 -6.42; Al -2.97 1.78 6.28; Al 2.98 1.78 6.28; Rh -1.49 -0.12 7.20; Rh 1.49 -0.12 7.20; Rh -1.49 -1.05 -7.35; Rh 1.49 -1.05 -7.35; Rh -4.47 2.72 -5.51; Rh -1.49 -3.88 -6.41; Rh 1.49 -3.88 -6.41; Rh -4.47 3.63 5.37; Al 0.00 3.66 -7.40; Rh -4.47 -2.95 6.30; Al 0.00 -2.00 8.18; Rh -4.47 -0.12 7.20; Al 0.00 4.57 7.21; Rh -1.49 1.70 -8.31; Rh 1.49 1.70 -8.31; Rh -4.47 -1.05 -7.35; Rh -4.47 -3.88 -6.42; Rh -1.49 2.69 8.19; Rh 1.49 2.69 8.19; Al -2.98 3.66 -7.40; Al 2.98 3.66 -7.40; Al 0.00 -2.95 -8.31; Al -2.98 -2.00 8.18; Al 2.98 -2.00 8.18; Al -2.98 4.57 7.22; Al 2.98 4.57 7.22; Al 0.00 0.78 9.10; Al -2.98 -2.95 -8.31; Al 2.98 -2.95 -8.31; Al 0.00 -0.17 -9.44; Rh -4.47 1.70 -8.31; Al -2.98 0.78 9.10; Al 2.98 0.78 9.10; Rh -4.47 2.69 8.19; Al -2.98 -0.17 -9.44; Al 2.98 -0.17 -9.44; Rh -1.49 -3.90 9.10; Rh 1.49 -3.90 9.10; Rh -1.49 -1.06 10.03; Rh 1.49 -1.06 10.03; Rh -1.49 -2.08 -10.08; Rh 1.49 -2.08 -10.08; Al 0.00 2.66 -10.07; Rh -1.49 4.56 -9.30; Rh 1.49 4.56 -9.30; Al 0.00 3.64 10.08; Al -2.98 2.66 -10.07; Al 2.98 2.66 -10.07; Rh -4.47 -3.90 9.10; Rh -4.47 -1.06 10.03; Al -2.98 3.64 10.08; Al 2.98 3.64 10.08; Rh -4.47 -2.08 -10.08; Rh -1.49 1.69 11.00; Rh 1.49 1.69 11.00; Rh -4.47 4.56 -9.30; Al 0.00 -2.97 11.00; Rh -1.49 0.95 -11.37; Rh 1.49 0.95 -11.37; Al -2.98 -2.97 11.00; Al 2.98 -2.97 11.00; Rh -4.47 1.69 11.00; Al 0.00 -3.91 -11.37; Al 0.00 -0.17 12.12; Rh -4.47 0.95 -11.37; Al -2.98 -3.91 -11.37; Al 2.98 -3.91 -11.37; Al -2.98 -0.17 12.12; Al 2.98 -0.17 12.12; Rh -1.49 4.55 11.97; Rh 1.49 4.55 11.97; Rh -1.49 -2.08 -12.67; Rh 1.49 -2.08 -12.67; Al 0.00 2.66 -12.68; Al -2.98 2.66 -12.68; Al 2.98 2.66 -12.68; Rh -4.47 4.55 11.98; Rh -4.47 -2.08 -12.67"}, "run_times": ["relaxations with the learned potential PET-MAD, which propose the guest's sites, 3 runs (128 to 156 atoms): 46 to 111 s each on 16 vCPUs (AMD EPYC).", "r²SCAN relaxation, 8 runs (128 to 156 atoms): 104 to 280 s each on 8 vCPUs (AMD EPYC).", "r²SCAN single point, with a search for lower electronic states, in the DFT code (128 atoms): 32 s on one H100.", "r²SCAN single point, with a search for lower electronic states, in the DFT code, 6 runs (128 to 156 atoms): 351 to 1,532 s each on 16 vCPUs (AMD EPYC, Intel Xeon).", "PBEsol stresses of the perfect crystal, for its lattice, in the DFT code (2 atoms): 10 s on 16 vCPUs (AMD EPYC).", "PBEsol single point, with a search for lower electronic states, in the DFT code (128 atoms): 189 s on 16 vCPUs (Intel Xeon).", "PBEsol single point, with a search for lower electronic states, in the DFT code (128 atoms): 21 s on one H100.", "RPBE stresses of the perfect crystal, for its lattice, in the DFT code (2 atoms): 8 s on 16 vCPUs (AMD EPYC).", "RPBE single point, with a search for lower electronic states, in the DFT code (128 atoms): 96 s on 16 vCPUs (Intel Xeon).", "RPBE single point, with a search for lower electronic states, in the DFT code, 5 runs (128 to 156 atoms): 17 to 36 s each on one H200.", "PBEsol single point, with a search for lower electronic states, in the DFT code, 4 runs (156 atoms): 18 to 37 s each on one H200.", "r²SCAN relaxation, 7 runs (156 atoms): 11 to 18 s each on one H200.", "r²SCAN single point, with a search for lower electronic states, in the DFT code, 3 runs (156 atoms): 58 to 60 s each on one H200."]}